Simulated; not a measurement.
{"formula": "Ca2Mn2O5", "space_group": "Ima2", "property": "band gap", "method": {"name": "HSE06, without phonons or spin–orbit coupling", "program": "dft", "known_error": "In our tests HSE06 and r²SCAN disagreed on which magnets are half-metals, as on Co₂MnSi and Co₂FeSi, and we have no test of one spin's gap against measurement."}, "notes": ["HSE06 exaggerates a metal's splitting of the spins, and can make a half-metal of one that really has no such gap, or no moments.", "The calculation keeps the crystal's symmetry, so it could miss a gap that needs orbitals or charges to order, or atoms to pair.", "The remaining notes are on the crystal's structure and ground state.", "r²SCAN+U can choose the wrong magnetic order, or give one to a crystal that really has none."], "caution": "The crystal's structure or ground state is in some doubt; see the notes after the results.", "structure": {"cell": {"a": 15.085, "b": 5.47, "c": 5.333}, "sites": [["Ca", "8c", 0.1077, 0.0201, 0], ["Mn", "4a", 0, 0, 0.4939], ["Mn", "4b", 0.25, 0.5576, 0.0386], ["O", "4b", 0.25, 0.5975, 0.4163], ["O", "8c", 0.0119, 0.7481, 0.2459], ["O", "8c", 0.1299, 0.0514, 0.4855]], "relaxed_in": "r²SCAN+U (U = 1.7 eV on Mn)", "starting_structure": "a calculated one from the Materials Project"}, "values": {"band_gap_eV": 0.0, "gap_of_one_spin_eV": 4.21, "sizes_of_the_largest_moments_within_atomic_spheres_μB": {"Mn": 3.66}}, "ground_state": {"method": "r²SCAN+U", "program": "dft", "energy_above_hull_meV_per_atom": 73, "band_gap_eV": 0.0, "magnetic_order": "ferromagnetic", "kind_of_order_is_decided_in_this_method": false}, "notes_on_the_results": {"notes": ["The valence and conduction bands overlap, by at least 0.64 eV.", "It is a half-metal in HSE06: the minority spin has a gap of 4.21 eV, with the Fermi level about 2.5 eV above the gap's lower edge.", "In r²SCAN+U it is a half-metal too.", "The remaining notes are on the crystal's structure and ground state.", "Another structure of this formula, one from the Materials Project in space group Pbam, lies 40 meV per atom below the crystal.", "The crystal comes out as a metal with its U, which suits insulators: a U favours moments, and an order of charges or orbitals that would open a gap can be missed."]}, "run_times": {"this_property": ["HSE06 single point with band energies, 2 runs (18 atoms, 64 k-points, bands at 7 k-points, spin-polarised): 1.8 to 2.0 min each on 16 vCPUs (AMD EPYC).", "PBEsol+U single point, 6 runs (18 atoms, 15 k-points, spin-polarised): 8 to 11 s each on 4 vCPUs (AMD EPYC), summing to 55 s.", "PBEsol+U search for the lowest filling of the orbitals (18 atoms, 15 k-points, spin-polarised, light settings): 73 s on 4 vCPUs (AMD EPYC).", "Together these used 70 vCPU-minutes."]}}